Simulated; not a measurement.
{"formula": "Na7PaS6", "space_group": "R3", "property": "relaxed structure and formation energy", "method": {"name": "r²SCAN", "program": "dft", "known_error": "On compounds of Pa to Cm in our tests, with or without rVV10, it missed over 50 measured formation enthalpies by 0.07 to 0.08 eV per atom and 147 volumes by 2.2% on average. Its competing phases and elements may have used any of our builds. Put on one zero, their energies agreed within 0.13 meV per atom in nine of ten, but about one magnetic run in fifty ended in another state."}, "notes": ["A learned potential took the relaxation's first steps, and DFT finished it. No distortion of lower symmetry was looked for, except any that an order of spins or orbitals brings, so the crystal may be unstable against one.", "The values with spin–orbit coupling rest on a further run, with no atom moved. All the others leave it out. With Pa to Cm we haven't tested the coupling's effect on the formation energy against measurement, and it can differ much between functionals and between programs.", "The hull is built from a list of measured and predicted phases of these elements, in the same method. Most of those were relaxed by a learned potential and then loosely by DFT, which in a few left the potential's cell as it was.", "In our tests the cohesive energies of Th to Cm missed by up to 1 eV per atom.", "A label such as Na1 counts that element's sites, in the structure's order.", "The formation energy is relative to bcc Na, tetragonal Pa and orthorhombic S₈.", "Our list of phases has no other structure of this formula, so none was compared.", "Few compounds of Pa have been made, so a missing competing phase is likelier than usual.", "Protactinium has no stable isotope, so this crystal is radioactive.", "The gap in r²SCAN is typically 20 to 30% too narrow, by our tests.", "With spin–orbit coupling a gap in r²SCAN is usually too narrow, so it needn't be nearer the real one than the gap without."], "values": {"formation_energy_eV_per_atom": -1.467, "energy_above_hull_meV_per_atom": 51, "cohesive_energy_eV_per_atom": 3.73, "band_gap_eV": 2.24, "gap_is_direct": false, "least_direct_gap_eV": 2.25, "density_g_per_cm3": 2.86, "volume_Å3_per_atom": 24.25, "magnetic_order": "none", "formation_energy_with_spin_orbit_eV_per_atom": -1.472, "band_gap_with_spin_orbit_eV": 2.09, "least_direct_gap_with_spin_orbit_eV": 2.09, "dimensions_of_bonding": 3, "is_polar": true, "nearest_neighbours_Å": {"Pa–S": 2.66, "Na–S": 2.7}, "neighbours": {"Na1": "6 S (3 at 2.92 and 3 at 3.25 Å)", "Na2": "4 S at 2.70 to 2.83 Å [NaS₄, with angles of 88 to 132°]", "Na3": "4 S at 2.73 to 2.85 Å [NaS₄, with angles of 91 to 143°]", "Pa": "6 S (3 at 2.66 and 3 at 2.70 Å) [PaS₆ octahedron, angles 83 to 93°]", "S1": "1 Pa at 2.66 Å and 5 Na (4 at 2.70 to 2.85 and 1 at 3.25 Å)", "S2": "1 Pa at 2.70 Å and 5 Na at 2.73 to 2.92 Å"}, "shortest_distances_of_other_pairs_Å": {"Na–Na": 3.37, "Na–Pa": 3.61}, "lowest_mixture_of_other_formulas": [{"formula": "Na3PaS4", "space_group": "P2/c", "share_of_atoms": 0.571, "formation_energy_eV_per_atom": -1.7, "structure_is_by_analogy": true}, {"formula": "Na2S", "space_group": "Fm-3m", "share_of_atoms": 0.429, "formation_energy_eV_per_atom": -1.274, "structure_is_from": "the Materials Project"}], "energy_above_that_mixture_meV_per_atom": 51}, "structure": {"cell": {"a": 7.846, "c": 19.103}, "sites": [["Na", "3a", 0, 0, 0], ["Na", "9b", 0.0104, 0.388, 0.4508], ["Na", "9b", 0.0164, 0.7356, 0.568], ["Pa", "3a", 0, 0, 0.3419], ["S", "9b", 0.0545, 0.6725, 0.086], ["S", "9b", 0.0636, 0.3608, 0.9318]], "relaxed_in": "r²SCAN", "before_relaxation": {"source": "a calculated one from the Alexandria database", "space_group": "R3", "cell": {"a": 7.894, "c": 19.252}, "sites": [["Na", "3a", 0, 0, 0], ["Na", "9b", 0.0091, 0.3874, 0.452], ["Na", "9b", 0.0163, 0.7353, 0.5692], ["Pa", "3a", 0, 0, 0.3434], ["S", "9b", 0.055, 0.6717, 0.0869], ["S", "9b", 0.0643, 0.3619, 0.9336]]}}, "notes_on_the_results": {"notes": ["Through its 6 S, Na1 shares edges with 6 Na and 3 Pa, and corners with 12 Na (Na–S–Na 112 to 152°). Through their 4 S, Na2 and Na3 each share edges with 4 Na and 1 Pa, and corners with 8 Na (Na–S–Na 85 to 152°) and 2 Pa. Through its 6 S, Pa shares edges with 9 Na, and corners with 12 Na.", "No moments survive from a start with parallel spins.", "The band gap is indirect, from a point near k = (0.06, 0.37, 0.6) to Γ. The least direct gap lies at a point near k = (0.07, 0.34, 0.56). Here k is in the reciprocal axes of the conventional cell."]}, "run_times": {"relaxation_and_ground_state": ["The learned potential PET-MAD, first guess at the structure, which DFT may not use (14 atoms): 8 s on 4 vCPUs (AMD EPYC).", "r²SCAN single point, 3 runs (14 atoms): from 10 s (16 k-points) to 22 s (5×5×5 k-mesh) on 4 vCPUs (Intel Xeon), summing to 51 s.", "r²SCAN relaxation (14 atoms, 3×3×3 k-mesh, 5 steps): 24 s on 4 vCPUs (Intel Xeon).", "r²SCAN single point with band energies (14 atoms, 3×3×3 k-mesh, bands at 47 k-points): 10 s on 16 vCPUs (Intel Xeon).", "r²SCAN single point with band energies, 2 runs (14 atoms, 3×3×3 k-mesh): 31 s (bands at 30 k-points) and 36 s (bands at 33 k-points) on 4 vCPUs (Intel Xeon).", "r²SCAN+SOC single point with band energies, 2 runs (14 atoms, 16 k-points): 7 s (bands at 11 k-points) and 12 s (with a search for the band edges over many further k-points) on 16 vCPUs (Intel Xeon).", "Together these used 18 vCPU-minutes."]}}